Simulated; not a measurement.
{"material": "amorphous Fe₅₀Sn₅₀", "nominal_atomic_percent": {"Fe": 50.0, "Sn": 50.0}, "how_its_cells_were_made": "The learned potential PET-OMat-S 1.0 cooled 4 melts of about 100 atoms (starting temperature 1200 to 1300 K) at 9.4 to 10 K/ps, with its pressure corrected to DFT's, to 45% of their starting temperature, and then to 300 K in a few ps. VASP, in r²SCAN at one k-point, with collinear spin from a ferromagnetic start, then relaxed each glass's atoms and volume at 0 K. So fast a quench leaves more disorder than a real glass has, and the composition may really crystallise or unmix.", "caution": "Some of these results are doubtful; see the notes after them.", "cell": "Number 1 of 4. One cell's values scatter about the glass's.", "atoms_in_the_cell": {"Fe": 50, "Sn": 50}, "structure": {"method": "A learned potential's quench, relaxed in r²SCAN by VASP.", "cubic_cell_side_angstrom": 12.492, "positions_angstrom": {"Fe": [[10.43, 3.62, 12.04], [11.98, 5.29, 5.22], [2.41, 10.54, 1.92], [10.53, 1.45, 7.52], [2.66, 6.82, 7.51], [0.46, 3.88, 11.42], [9.57, 2.83, 1.67], [12.44, 3.06, 7.22], [0.08, 7.78, 4.75], [9.26, 5.09, 4.96], [2.98, 0.72, 8.49], [4.42, 5.18, 6.39], [3.56, 4.87, 8.72], [9.06, 5.22, 2.4], [6.24, 7.35, 12.08], [8.71, 2.89, 4.05], [0.42, 0.74, 8.25], [11.06, 1.57, 3.44], [4.23, 7.64, 5.83], [1.68, 4.86, 0.75], [5.2, 8.58, 10.24], [5.18, 6.84, 8.14], [10.77, 6.68, 3.37], [1.94, 1.74, 6.5], [2.81, 9.33, 10.76], [3.96, 2.82, 7.43], [0.24, 6.69, 7.02], [1.95, 4.42, 6.8], [2.17, 6.32, 5.2], [11.46, 5.25, 1.04], [11.0, 7.23, 8.65], [11.03, 4.1, 3.24], [10.4, 7.05, 5.97], [2.84, 4.82, 11.06], [9.4, 0.73, 5.45], [5.2, 5.68, 10.58], [3.87, 2.72, 10.05], [10.69, 2.99, 5.45], [12.13, 0.78, 5.65], [10.76, 11.73, 3.95], [3.3, 7.08, 9.9], [1.69, 8.79, 6.35], [3.4, 3.37, 5.08], [8.55, 7.26, 4.22], [1.66, 11.23, 9.47], [10.89, 10.31, 0.13], [11.75, 8.96, 6.94], [0.14, 10.32, 5.05], [1.77, 2.94, 8.93], [2.52, 2.79, 12.46]], "Sn": [[5.66, 1.0, 8.59], [10.15, 9.27, 4.52], [7.47, 9.69, 11.62], [3.19, 0.38, 0.99], [10.65, 0.22, 1.09], [0.99, 10.65, 12.14], [12.42, 9.46, 2.4], [0.79, 3.09, 4.53], [8.36, 1.77, 11.95], [10.46, 4.88, 7.52], [8.34, 2.88, 6.86], [7.48, 6.98, 9.65], [6.03, 3.27, 5.06], [6.26, 12.26, 0.3], [7.11, 11.69, 5.91], [10.38, 7.73, 0.92], [0.87, 12.39, 3.35], [6.9, 6.31, 6.07], [8.04, 5.06, 12.09], [4.44, 5.8, 3.72], [4.36, 0.64, 5.66], [11.42, 11.76, 10.09], [6.88, 10.46, 8.69], [10.91, 5.89, 10.91], [10.69, 11.36, 6.89], [11.36, 2.54, 9.76], [8.95, 8.68, 7.54], [3.2, 3.14, 2.49], [5.43, 3.17, 12.12], [0.83, 6.03, 2.89], [3.89, 9.28, 7.98], [1.56, 7.23, 12.08], [2.66, 8.88, 3.94], [12.47, 2.72, 1.29], [4.29, 9.04, 0.42], [10.22, 8.96, 10.48], [6.88, 3.61, 2.2], [8.24, 0.5, 3.05], [7.14, 7.21, 2.02], [4.2, 5.99, 0.67], [0.92, 8.61, 9.03], [8.78, 10.27, 1.94], [0.94, 5.43, 9.21], [6.32, 9.02, 4.64], [1.8, 11.5, 6.68], [4.26, 11.57, 10.51], [4.94, 10.98, 2.76], [1.59, 1.04, 10.82], [6.14, 4.13, 8.53], [8.55, 0.55, 9.25]]}}, "density": {"method": "The volume that VASP's r²SCAN gave after the learned potential's quench.", "known_error": "Against 31 measured amorphous metals it was 3% high on average, and its root-mean-square error in a change was 9%.", "g_per_cm3": 7.43}, "notes_on_the_results": {"caution": ["Some or all of this alloy's cells have partly unmixed, into domains about as wide as a cell. So the values can depend on the cell's size, and needn't be a uniform glass's."]}}